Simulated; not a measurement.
{"formula": "Ni4BP", "space_group": "P4/mmm", "property": "Bader charges", "method": {"name": "r²SCAN, with Bader's analysis of the density", "program": "our DFT code", "known_error": "In our tests on over 100 crystals, our DFT code's and VASP's mean charges of an element differed by 0.01 e in the median, and by about 0.3 e at most, in perchlorates, where our DFT code's match a calculation with all the electrons."}, "notes": ["A Bader charge is not an oxidation state: in a salt it's usually smaller, and in an alloy it also counts how the atoms share the space.", "Our own script averages the atoms' charges, and gives any maximum of the density on a bond between two like atoms of a non-metal or metalloid to those atoms.", "Electrons between the atoms, as in an electride, count as an atom's unless the density has a maximum there."], "values": {"mean_charges_e": {"Ni": 0.15, "B": -0.28, "P": -0.33}, "mean_basin_volumes_Å3": {"Ni": 10.5, "B": 8.1, "P": 12.8}}, "structure": {"cell": {"a": 3.5, "c": 5.144}, "sites": [["Ni", "4i", 0, 0.5, 0.2339], ["B", "1a", 0, 0, 0], ["P", "1d", 0.5, 0.5, 0.5]], "relaxed_in": "r²SCAN", "starting_structure": "a calculated one from the Alexandria database"}, "ground_state": {"method": "r²SCAN", "program": "our DFT code", "energy_above_hull_meV_per_atom": 58, "magnetic_order": "none"}, "run_times": {"this_property": ["Our DFT code, r²SCAN single point with Bader charges (6 atoms, 1,372 k-points): 23 s on 4 vCPUs (AMD EPYC)."]}}